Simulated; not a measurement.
{"formula": "VNiRuGe", "space_group": "I-4m2", "property": "magnetic ordering temperature, exchange couplings and magnons", "method": {"name": "r²SCAN linear response, with a classical Monte Carlo", "program": "The DFT code and UppASD 6.0.2"}, "notes": ["The spins are turned slightly, with all the electrons free to relax, and the energy is mapped on E = −Σ J e·e over pairs of unit vectors, so a positive J favours parallel spins.", "The Curie–Weiss temperature is much rougher than an ordering temperature, and can have the wrong sign where couplings compete.", "A coupling's neighbours are the number of such pairs that an atom of its first site has, on average.", "The remaining notes are on the crystal's structure and ground state.", "r²SCAN can give a metal moments that are too large, or that the real one lacks, and can choose the wrong order."], "caution": "Some of these results are doubtful; see the notes after them.", "values": {"curie_temperature_K": 134, "mean_field_temperature_K": 150, "curie_weiss_temperature_K": 150, "model_keeps_the_order": true, "magnon_bandwidth_meV": 103, "spin_wave_stiffness_meV_Å2": 451, "exchange_stiffness_pJ_per_m": 3.4, "mean_spins_with_what_they_induce_μB": {"V": 0.95}, "chief_couplings": [{"pair": "V–V", "distance_Å": 3.8, "neighbours": 4, "J_meV": 2.4}, {"pair": "V–V", "distance_Å": 4.43, "neighbours": 8, "J_meV": 1.57}, {"pair": "V–V", "distance_Å": 5.38, "neighbours": 4, "J_meV": 1.08}, {"pair": "V–V", "distance_Å": 6.96, "neighbours": 16, "J_meV": 0.68}, {"pair": "V–V", "distance_Å": 7.03, "neighbours": 2, "J_meV": -0.59}, {"pair": "V–V", "distance_Å": 7.61, "neighbours": 4, "J_meV": -0.37}]}, "structure": {"cell": {"a": 3.803, "c": 7.029}, "sites": [["V", "2a", 0, 0, 0], ["Ni", "2c", 0, 0.5, 0.25], ["Ru", "2d", 0, 0.5, 0.75], ["Ge", "2b", 0, 0, 0.5]], "relaxed_in": "r²SCAN", "starting_structure": "a calculated one from the Alexandria database"}, "ground_state": {"method": "r²SCAN", "program": "dft", "energy_above_hull_meV_per_atom": 61, "magnetic_order": "ferromagnetic"}, "notes_on_the_results": {"notes": ["In this calculation it is a metal. The moment on Ni (0.30 μB) counts as induced, and not as a spin. Induced moments are by Hirshfeld's partitioning.", "All of one atom's couplings add up to: V +38.7 meV. The model fades them out between 12 and 24 Å, and each sum is of the faded ones, though the chief couplings are given whole.", "In the model this order is stable against every small turn, so no spiral, canting or other order lies lower.", "Moments this small change their size as they turn, which the model leaves out, so the temperatures may be wrong by a factor of two or more.", "The magnons are from linear spin-wave theory without anisotropy. Their stiffness is the geometric mean of three principal values that run from 390 to 480 meV Å². The higher magnons would be broadened by the electrons' spin flips. The model holds these small moments at a fixed size, so its magnons may be far off.", "The response is on a k-mesh of 2,025 points, with a smearing of 0.1 eV.", "A metal's distant couplings converge slowly. In our test on 142 metals of up to 16 atoms, by the force theorem, a k-mesh 1.5 times as fine, with the couplings faded out by 36 Å, changed the mean-field temperature by a median 1%. It changed those stiffnesses and magnon speeds that we would give as values by a median 3%, and one in ten by over 14%, and it reversed the order's stability against small turns in 9 of the metals."]}, "run_times": {"this_property": ["r²SCAN single point (4 atoms, 7×7×7 k-mesh, spin-polarised, light settings): 9 s on 4 vCPUs (Intel Xeon).", "r²SCAN single point with exchange couplings (4 atoms, 2,025 k-points, spin-polarised): 5.7 min on 4 vCPUs (Intel Xeon).", "UppASD, classical Heisenberg Monte Carlo temperature scan with the model's ground state and spin waves (1 spin and 559 couplings per cell, supercells of some thousands of spins): 7.6 min on 2 vCPUs (AMD EPYC).", "Together these used 39 vCPU-minutes."]}}